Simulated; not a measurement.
{"formula": "KZn4P3", "space_group": "R-3m", "property": "point defect", "of": {"defect": "interstitial P"}, "method": {"name": "HSE06 supercell at one k-point, with the atoms held where r²SCAN left them after a search in PBEsol, and corrected for its size", "program": "VASP 6.6.1, with our DFT code for the band gap and the permittivities, and pydefect 0.10.1 for the correction"}, "notes": ["Charges from −1 to −3 were calculated, in a supercell of 56 atoms whose images lie 10.6 Å apart. There, at one mean-value k-point, away from Γ, VASP relaxed nine defect structures with PBEsol, and then, with r²SCAN, the best at each charge that the defect held. A relaxation stops, often at its first step in the second functional, once it is predicted to gain under 4 meV more in the first or 8 meV in the second, and that gain is counted. One that runs out of steps may have up to 50 meV left. The size correction (after Kumagai and Oba) uses a static permittivity of 18 to 29 by axis.", "VASP then ran HSE06 on one of the defect's structures and on the perfect cell, with the atoms held. Those are the states that were stable in r²SCAN or might become so, and the hybrid hasn't tested any other charge. The valence-band top is the perfect cell's highest level, moved by r²SCAN's step from its k-point to the true top, and the gap of 1.2 eV is HSE06's by our DFT code.", "Only its likeliest places were calculated, so a lower one may have been missed. Only the nearest neighbours are listed, so longer bonds may be left out.", "A shallow level's depth isn't the hybrid's own, since the model takes its mass and permittivity from the study in r²SCAN."], "caution": "Some of these results are doubtful; see the notes after them.", "values": {"host_band_gap_eV": 1.2, "stable_charges": [0, -1], "further_charges_may_be_stable": true, "transition_levels": [{"charges": "0/-1", "above_valence_band_eV": 0.01, "below_conduction_band_eV": 1.19, "kind": "shallow acceptor"}]}, "structure": {"cell": {"a": 4.015, "c": 34.23}, "sites": [["K", "3a", 0, 0, 0], ["Zn", "6c", 0, 0, 0.1964], ["Zn", "6c", 0, 0, 0.4134], ["P", "3b", 0, 0, 0.5], ["P", "6c", 0, 0, 0.265]], "relaxed_in": "r²SCAN", "starting_structure": "a measured one from the Crystallography Open Database"}, "ground_state": {"method": "r²SCAN", "program": "our DFT code", "energy_above_hull_meV_per_atom": 0, "magnetic_order": "none"}, "notes_on_the_results": {"notes": ["As the Fermi level rises through the gap, the defect's charge goes from 0 to −1. (0/−1) is shallow: no supercell had that charge, and a hydrogen-like model with a calculated band mass of 0.47 free-electron masses binds it by roughly 0.011 eV. No positive state was found to be stable in the gap.", "Counting from the valence-band top, the study from r²SCAN's energies, in the same gap, has (0/−1) shallow, about 0.011 eV from the valence-band top by a hydrogen-like model.", "At a charge of −1, it has 1 P at 2.07 Å and 3 Zn at 2.32 to 2.36 Å, and one P atom has moved 1.0 Å away from it.", "No run was made at a charge of 0, so a deeper state there isn't ruled out. No run was made at a positive charge, since the search stops where PBEsol shows no level of the defect's own for more holes, so such a state isn't ruled out.", "The remaining notes are on the crystal's structure and ground state.", "Learned potentials relaxed some other structures of this formula and put them higher, and DFT didn't calculate them, so one may still be lower.", "At its size, the gap in r²SCAN is typically 20 to 40% too narrow, by our tests, and can be under half the real one."], "on_the_method": {"known_error": "This sort of defect wasn't checked systematically, but donors' levels deeper than 0.1 eV were 0.3 eV from measured ones on average, and anion vacancies' 0.5 eV."}}, "run_times": {"this_property": ["Our DFT code, r²SCAN single point (8 atoms, 100 k-points): 7 s on 4 vCPUs (Intel Xeon).", "Our DFT code, HSE06 single point with band energies (8 atoms, 98 k-points, bands at 1 k-point): 18 s on 16 vCPUs (AMD EPYC).", "Our DFT code, r²SCAN single point with band energies (8 atoms, 98 k-points, bands at 4 k-points): 7 s on 4 vCPUs (Intel Xeon).", "Our DFT code, r²SCAN DFPT Γ-point phonons, permittivity and Born charges with their ground state (8 atoms, 169 k-points, 512-point k-mesh for the density and further k-points of its own for the field's response): 2.1 min on 16 vCPUs (Intel Xeon).", "pydefect, finite-size charge corrections, 13 runs: 2 to 3 s each on 4 vCPUs, summing to 35 s.", "Its runs, timed or not, include those on the perfect crystal, and the semilocal search for the defect's structures."]}}